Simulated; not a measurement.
{"formula": "K2SiN2", "space_group": "Ibam", "property": "spin–orbit splittings at the band edges", "method": {"name": "r²SCAN with spin–orbit coupling", "program": "dft", "known_error": "In our tests on 11 semiconductors with no atom heavier than tellurium, r²SCAN's split-off energies were typically 5% under the measured ones (in Carrier and Wei, arXiv:cond-mat/0403409), while its gaps are usually too narrow, and its spin splittings have had only one test against measurement (Sakano et al., arXiv:1205.3005)."}, "notes": ["The bands, and so the gap, were made self-consistent with spin–orbit coupling, with no atom moved.", "The crystal has an inversion, which with time reversal keeps every level twofold, so no band's spins are split.", "Coordinates of k are in the reciprocal axes of the conventional cell.", "The remaining notes are on the crystal's structure and ground state.", "The gap in r²SCAN is typically 20 to 30% too narrow, by our tests."], "structure": {"cell": {"a": 6.285, "b": 10.744, "c": 4.877}, "sites": [["K", "8j", 0.1441, 0.3441, 0], ["Si", "4a", 0, 0, 0.25], ["N", "8j", 0.1483, 0.0834, 0]], "relaxed_in": "r²SCAN", "starting_structure": "a calculated one, made by putting other elements into a structure from the Materials Project or the Crystallography Open Database and relaxing it with the learned potential PET-OMat"}, "values": {"r²SCAN_gap_without_the_coupling_eV": 2.56, "r²SCAN_gap_with_the_coupling_eV": 2.56, "valence_top_at": "zone-boundary point k = (0, 1, 0)", "conduction_bottom_at": "Γ", "valence_spin_splitting_meV": 0, "valence_spin_splitting_coefficient_α_eV_Å": 0, "conduction_spin_splitting_meV": 0, "conduction_spin_splitting_coefficient_α_eV_Å": 0}, "ground_state": {"method": "r²SCAN", "program": "dft", "energy_above_hull_meV_per_atom": 6, "magnetic_order": "none"}, "notes_on_the_results": {"notes": ["Without the coupling, neither edge is a threefold level that lies clear of the other bands, so no split-off energy is given."]}, "run_times": {"this_property": ["r²SCAN+SOC single point with band energies (10 atoms, 72 k-points, with a search for the band edges over many further k-points): 9 s on 16 vCPUs (Intel Xeon)."]}}